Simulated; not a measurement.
{"formula": "Zr2V3Al", "space_group": "R-3m", "property": "a calculation that gave no result", "of": {"calculation": "magnetocrystalline anisotropy", "settings": {"functional": "r2SCAN", "self-consistent": false}}, "method": {"name": "magnetocrystalline anisotropy, for the crystal as relaxed in r²SCAN", "program": "dft"}, "notes": ["The remaining notes are on the crystal's structure and ground state.", "r²SCAN can give a metal moments that are too large, or that the real one lacks, and can choose the wrong order."], "caution": "The crystal's structure or ground state is in some doubt; see the notes after the results.", "structure": {"cell": {"a": 5.187, "c": 13.503}, "sites": [["Zr", "6c", 0, 0, 0.3779], ["V", "9d", 0.5, 0, 0.5], ["Al", "3a", 0, 0, 0]], "relaxed_in": "r²SCAN", "starting_structure": "a calculated one from the Alexandria database"}, "ground_state": {"method": "r²SCAN", "program": "dft", "energy_above_hull_meV_per_atom": 64, "magnetic_order": "antiferromagnetic"}, "notes_on_the_results": {"notes": ["The anisotropy is not settled, since the spins' response to spin–orbit coupling comes out unstable. An unstable response may be the method's fault, or the calculated collinear order may be no minimum.", "The remaining notes are on the crystal's structure and ground state.", "In its magnetic order, a distortion strains the crystal by up to 1.5% and shifts atoms by up to 0.09 Å, which is averaged out in the structure that is given."]}, "run_times": {"this_calculation": ["r²SCAN single point with force-theorem magnetic anisotropy, stopped by an error, 3 runs (12 atoms, 192 k-points, spin-polarised): 48 s to 2.9 min each on 16 vCPUs, summing to 4.9 min."]}}